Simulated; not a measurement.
{"material": "amorphous Mg₁O₀.₈₆N₀.₁ on GaAs", "family": "amorphous insulators on silicon, germanium and other cubic channels", "design": {"channel": "GaAs", "host": "Mg", "guest": null, "share": 0.4, "nitrogen": 0.1}, "what": "one periodic stack of amorphous Mg₁O₀.₈₆N₀.₁ and GaAs(001), with two interfaces", "formula": "Ga48Mg88As40N10O85", "method": "A stack is periodic, with two abrupt interfaces on GaAs(001), and has no native oxide, interlayer, hydrogen or fixed charge. Both of the channel's faces end in Ga. The insulator has just enough extra anions to take the electrons of the faces' cut bonds. The insulator was melted and quenched between the faces by the learned potential PET-MAD, with every mass set to 25 u, under restraints that keep the channel whole, its back bonds free of anions, the anions apart and the film unpolarised. Then r²SCAN relaxed it for up to about eight steps at one k-point, with the channel's inner planes held, and lined up the two sides by the potentials at their atoms. The insulator's edges are medians over 6 cells of the glass alone, which PET-MAD quenched and r²SCAN relaxed. They are from PBE0 with 1/ε∞ of exact exchange, in one snapshot of PET-MAD's zero-point and 300 K vibrations. The channel's edges are HSE06's at r²SCAN's lattice, with the valence edge raised as spin–orbit coupling raises r²SCAN's. The code is our DFT code, but for the channel's lattice and spin–orbit shift and the glass's ε∞, which are VASP's.", "check_against_measurements": {"summary": "This method failed its check, against internal photoemission from one group on 12 channels and photoemission from seven groups on silicon. Between channels, a change in the insulator's conduction edge over the channel's valence edge was 0.68 eV off (root mean square), where 0.5 was allowed and predicting no change gives 0.70. A change of insulator was 0.69 eV off for electrons, against 0.64, and 0.87 for holes, against 0.92. Without silica, both were about twice as far off as predicting no change. Against internal photoemission, the conduction edges of insulators other than silica lay 0.5 eV too low on silicon, on average, and 0.5 eV too high on germanium. Barriers for holes were 0.7 eV too high on average, and Al₂O₃'s and HfO₂'s on silicon 0.9 to 2.3 eV too high. Nine of the alloy channels weren't compared, SiGe among them. The channel's gap, which the barrier for electrons subtracts, is unchecked, as are the density, the permittivity and the bonds.", "properties": {}}, "caveats": ["The potential feels no long-range field, and it sets where the ions near the interface end up, and so the interface's dipole. Melting eight pairs again in r²SCAN moved their mean barriers by up to 0.7 eV, and the standard errors leave that out.", "A stack has a gap if r²SCAN gives it over 0.3 eV at its one k-point. The others are averaged in, and the mean is unsound if they are the majority.", "By our own rule, a cell is partly crystallised if its cations' strongest Bragg peak is over half a perfect crystal's. Glassy ones have 0.15 to 0.4 of it, and some lie between.", "The hybrid's gaps of these glasses can miss those of real films by about 2 eV either way. Silica's is 9.9 eV against a measured 8.9 (Afanas'ev and Stesmans, 2000)."], "this_stack": {"electron_barrier_ev": 1.054, "hole_barrier_ev": 1.9, "r2scan_gap_at_one_k_point_ev": 1.551}, "mean_of_all_stacks": {"electron_barrier_ev": 1.201, "hole_barrier_ev": 1.752, "percent_with_a_gap": 90.0}, "partly_crystallised": false, "strongest_bragg_peak_of_the_cations": 0.199, "mean_atom_of_the_channel_faces": {"bonds_to_insulator_anions": 1.938, "bonds_to_insulator_cations": 0.5, "bonds_along_the_face": 0.0, "share_with_under_four_bonds": 0.062}, "largest_force_left_ev_angstrom": 0.052, "quench_ps": 14.1, "structure_from_learned_potential": {"lattice_angstrom": [[11.336, 0.0, 0.0], [0.0, 11.336, 0.0], [0.0, 0.0, 34.267]], "sites_fractional": [["Ga", 0.9797, 0.988, 0.4132], ["Ga", 0.2622, 0.2755, 0.4082], ["Ga", 0.9618, 0.4934, 0.4112], ["Ga", 0.2745, 0.8022, 0.4208], ["Ga", 0.4872, 0.9822, 0.4218], ["Ga", 0.7475, 0.2739, 0.417], ["Ga", 0.4682, 0.4986, 0.4101], ["Ga", 0.7689, 0.7715, 0.4103], ["As", 0.1186, 0.389, 0.3723], ["As", 0.3829, 0.1278, 0.3744], ["As", 0.124, 0.8784, 0.3741], ["As", 0.3669, 0.6468, 0.3732], ["As", 0.6174, 0.3834, 0.3725], ["As", 0.8673, 0.134, 0.3755], ["As", 0.6186, 0.88, 0.3738], ["As", 0.8694, 0.6322, 0.3685], ["Ga", 0.9991, 0.2515, 0.3321], ["Ga", 0.2522, 0.0034, 0.3324], ["Ga", 0.0057, 0.7534, 0.3303], ["Ga", 0.2511, 0.5084, 0.3313], ["Ga", 0.5008, 0.2511, 0.3309], ["Ga", 0.7488, 0.0044, 0.3324], ["Ga", 0.5021, 0.7511, 0.3306], ["Ga", 0.7455, 0.5002, 0.3298], ["As", 0.125, 0.125, 0.2895], ["As", 0.375, 0.375, 0.2895], ["As", 0.125, 0.625, 0.2895], ["As", 0.375, 0.875, 0.2895], ["As", 0.625, 0.125, 0.2895], ["As", 0.875, 0.375, 0.2895], ["As", 0.625, 0.625, 0.2895], ["As", 0.875, 0.875, 0.2895], ["Ga", 0.0, 0.0, 0.2481], ["Ga", 0.25, 0.25, 0.2481], ["Ga", 0.0, 0.5, 0.2481], ["Ga", 0.25, 0.75, 0.2481], ["Ga", 0.5, 0.0, 0.2481], ["Ga", 0.75, 0.25, 0.2481], ["Ga", 0.5, 0.5, 0.2481], ["Ga", 0.75, 0.75, 0.2481], ["As", 0.125, 0.375, 0.2068], ["As", 0.375, 0.125, 0.2068], ["As", 0.125, 0.875, 0.2068], ["As", 0.375, 0.625, 0.2068], ["As", 0.625, 0.375, 0.2068], ["As", 0.875, 0.125, 0.2068], ["As", 0.625, 0.875, 0.2068], ["As", 0.875, 0.625, 0.2068], ["Ga", 0.0, 0.25, 0.1654], ["Ga", 0.25, 0.0, 0.1654], ["Ga", 0.0, 0.75, 0.1654], ["Ga", 0.25, 0.5, 0.1654], ["Ga", 0.5, 0.25, 0.1654], ["Ga", 0.75, 0.0, 0.1654], ["Ga", 0.5, 0.75, 0.1654], ["Ga", 0.75, 0.5, 0.1654], ["As", 0.125, 0.125, 0.1241], ["As", 0.375, 0.375, 0.1241], ["As", 0.125, 0.625, 0.1241], ["As", 0.375, 0.875, 0.1241], ["As", 0.625, 0.125, 0.1241], ["As", 0.875, 0.375, 0.1241], ["As", 0.625, 0.625, 0.1241], ["As", 0.875, 0.875, 0.1241], ["Ga", 0.0098, 0.9923, 0.0844], ["Ga", 0.2533, 0.2501, 0.0811], ["Ga", 0.0005, 0.4963, 0.0813], ["Ga", 0.2556, 0.7461, 0.0838], ["Ga", 0.5066, 0.0009, 0.0813], ["Ga", 0.7444, 0.2529, 0.0822], ["Ga", 0.498, 0.4997, 0.0807], ["Ga", 0.7565, 0.7443, 0.0838], ["As", 0.1306, 0.3757, 0.0367], ["As", 0.3916, 0.1373, 0.0391], ["As", 0.1454, 0.876, 0.0422], ["As", 0.3687, 0.6239, 0.0384], ["As", 0.6281, 0.3857, 0.0372], ["As", 0.8705, 0.1069, 0.0464], ["As", 0.6367, 0.8665, 0.0405], ["As", 0.8752, 0.6229, 0.0413], ["Ga", 0.9984, 0.2277, 0.0091], ["Ga", 0.2952, 0.9837, 0.0024], ["Ga", 0.0268, 0.7359, 0.0055], ["Ga", 0.2231, 0.5356, 0.9907], ["Ga", 0.5173, 0.2604, 0.992], ["Ga", 0.8101, 0.9412, 0.0022], ["Ga", 0.5098, 0.7399, 0.9988], ["Ga", 0.7234, 0.5381, 0.9944], ["Mg", 0.0922, 0.9749, 0.7248], ["O", 0.144, 0.6536, 0.8739], ["O", 0.8194, 0.4829, 0.954], ["O", 0.0562, 0.0284, 0.4593], ["O", 0.4329, 0.6406, 0.8451], ["Mg", 0.999, 0.2416, 0.6349], ["O", 0.8523, 0.675, 0.585], ["Mg", 0.0954, 0.9467, 0.6391], ["O", 0.4199, 0.7508, 0.7677], ["Mg", 0.8404, 0.3746, 0.7305], ["Mg", 0.1055, 0.1082, 0.931], ["Mg", 0.5372, 0.9769, 0.5806], ["O", 0.2538, 0.6935, 0.4584], ["Mg", 0.0904, 0.1017, 0.5641], ["O", 0.8267, 0.9155, 0.6025], ["O", 0.042, 0.8563, 0.6847], ["Mg", 0.5172, 0.37, 0.8442], ["N", 0.5552, 0.8242, 0.6113], ["O", 0.9135, 0.699, 0.8127], ["Mg", 0.7683, 0.4184, 0.9021], ["N", 0.3494, 0.9289, 0.4473], ["O", 0.9845, 0.4776, 0.7345], ["Mg", 0.949, 0.5583, 0.615], ["Mg", 0.2899, 0.359, 0.8057], ["Mg", 0.082, 0.4294, 0.6894], ["Mg", 0.0026, 0.2487, 0.7816], ["Mg", 0.4979, 0.4458, 0.607], ["Mg", 0.6018, 0.9378, 0.6593], ["Mg", 0.3541, 0.5081, 0.6886], ["Mg", 0.4822, 0.7029, 0.5712], ["N", 0.8435, 0.2001, 0.7522], ["Mg", 0.4994, 0.4988, 0.9325], ["O", 0.342, 0.4617, 0.6324], ["O", 0.3424, 0.187, 0.7911], ["O", 0.5407, 0.0649, 0.7582], ["Mg", 0.0334, 0.026, 0.8493], ["O", 0.3038, 0.8151, 0.9026], ["Mg", 0.1198, 0.6172, 0.4789], ["O", 0.8001, 0.5488, 0.6596], ["Mg", 0.7728, 0.1649, 0.854], ["Mg", 0.1805, 0.6448, 0.5511], ["N", 0.9662, 0.1926, 0.9592], ["Mg", 0.0472, 0.3139, 0.8552], ["O", 0.0648, 0.5912, 0.6648], ["O", 0.1955, 0.232, 0.4554], ["Mg", 0.26, 0.8973, 0.5761], ["Mg", 0.9967, 0.3411, 0.9302], ["O", 0.9254, 0.8442, 0.9819], ["Mg", 0.9448, 0.8137, 0.5691], ["O", 0.341, 0.2069, 0.5965], ["Mg", 0.7517, 0.5396, 0.5665], ["Mg", 0.6229, 0.6283, 0.491], ["O", 0.5445, 0.0863, 0.6322], ["Mg", 0.6005, 0.6322, 0.8535], ["O", 0.6434, 0.0874, 0.551], ["Mg", 0.0478, 0.192, 0.4898], ["Mg", 0.5857, 0.1371, 0.4992], ["Mg", 0.7789, 0.3852, 0.64], ["N", 0.6015, 0.6307, 0.9676], ["O", 0.9988, 0.0804, 0.6598], ["O", 0.7464, 0.9982, 0.6875], ["O", 0.1062, 0.1529, 0.741], ["N", 0.8661, 0.7204, 0.8992], ["Mg", 0.9147, 0.8799, 0.9253], ["O", 0.7657, 0.9783, 0.8406], ["Mg", 0.4351, 0.7252, 0.7129], ["Mg", 0.143, 0.7206, 0.697], ["Mg", 0.6912, 0.1312, 0.7303], ["O", 0.4836, 0.4093, 0.7875], ["Mg", 0.9552, 0.1734, 0.7069], ["O", 0.9802, 0.3409, 0.5128], ["Mg", 0.5713, 0.1986, 0.9101], ["Mg", 0.5516, 0.8366, 0.7909], ["N", 0.2294, 0.503, 0.5126], ["O", 0.8436, 0.8764, 0.5204], ["O", 0.6051, 0.7828, 0.8857], ["O", 0.6265, 0.158, 0.9718], ["O", 0.1412, 0.2762, 0.9057], ["O", 0.6107, 0.3321, 0.6282], ["Mg", 0.3857, 0.8146, 0.6415], ["Mg", 0.977, 0.6185, 0.8594], ["O", 0.9489, 0.4519, 0.8879], ["O", 0.5937, 0.2793, 0.7175], ["O", 0.8619, 0.8926, 0.4338], ["O", 0.9698, 0.5737, 0.4589], ["O", 0.0845, 0.9301, 0.5798], ["Mg", 0.6513, 0.1902, 0.5979], ["Mg", 0.9079, 0.272, 0.5607], ["Mg", 0.6146, 0.9537, 0.8713], ["O", 0.6614, 0.248, 0.4621], ["O", 0.4348, 0.8897, 0.9791], ["O", 0.5806, 0.5608, 0.577], ["Mg", 0.2797, 0.5586, 0.852], ["O", 0.1108, 0.3619, 0.8051], ["Mg", 0.0991, 0.4164, 0.547], ["O", 0.3802, 0.1651, 0.6944], ["O", 0.5794, 0.2014, 0.8491], ["O", 0.1437, 0.292, 0.6619], ["O", 0.2481, 0.0436, 0.9554], ["O", 0.3967, 0.9707, 0.5465], ["Mg", 0.23, 0.0595, 0.4658], ["Mg", 0.4097, 0.0018, 0.7224], ["O", 0.2575, 0.9542, 0.742], ["Mg", 0.9191, 0.6024, 0.6987], ["O", 0.4729, 0.8762, 0.6902], ["O", 0.4835, 0.7208, 0.5131], ["Mg", 0.7924, 0.1547, 0.9505], ["Mg", 0.8751, 0.4432, 0.4852], ["Mg", 0.6873, 0.6035, 0.6985], ["Mg", 0.4436, 0.8838, 0.4976], ["O", 0.6131, 0.4814, 0.883], ["Mg", 0.3503, 0.1455, 0.5436], ["O", 0.9465, 0.1025, 0.5311], ["Mg", 0.841, 0.0406, 0.6404], ["O", 0.1963, 0.1091, 0.5205], ["O", 0.77, 0.5549, 0.5107], ["Mg", 0.7958, 0.7948, 0.8447], ["Mg", 0.3609, 0.0945, 0.6382], ["Mg", 0.2264, 0.2467, 0.7091], ["O", 0.4656, 0.3199, 0.9422], ["O", 0.825, 0.1723, 0.6025], ["Mg", 0.2225, 0.6705, 0.9248], ["Mg", 0.5839, 0.4344, 0.7429], ["O", 0.8051, 0.7211, 0.7201], ["O", 0.4377, 0.2448, 0.505], ["Mg", 0.9986, 0.9406, 0.5046], ["Mg", 0.1322, 0.5145, 0.765], ["Mg", 0.8751, 0.695, 0.4961], ["O", 0.7624, 0.9732, 0.9498], ["O", 0.6691, 0.7188, 0.8083], ["N", 0.9475, 0.1703, 0.8335], ["O", 0.2988, 0.7243, 0.5869], ["Mg", 0.4607, 0.2275, 0.7504], ["Mg", 0.4345, 0.7972, 0.8665], ["Mg", 0.7365, 0.9027, 0.4758], ["O", 0.2736, 0.949, 0.632], ["Mg", 0.53, 0.2345, 0.6674], ["O", 0.1076, 0.538, 0.5886], ["Mg", 0.9427, 0.5952, 0.9356], ["O", 0.3048, 0.6829, 0.6752], ["O", 0.5127, 0.5664, 0.7095], ["O", 0.7221, 0.7352, 0.4608], ["N", 0.1457, 0.9168, 0.8175], ["O", 0.3495, 0.394, 0.8618], ["Mg", 0.5864, 0.9921, 0.9631], ["Mg", 0.1579, 0.837, 0.8709], ["Mg", 0.4225, 0.5866, 0.7893], ["O", 0.0795, 0.2672, 0.584], ["Mg", 0.7035, 0.7148, 0.9254], ["O", 0.5799, 0.9841, 0.4707], ["Mg", 0.2986, 0.3499, 0.9138], ["O", 0.0466, 0.7366, 0.5204], ["Mg", 0.5231, 0.3475, 0.4682], ["Mg", 0.8673, 0.8771, 0.7092], ["O", 0.2666, 0.5355, 0.7975], ["Mg", 0.8104, 0.0264, 0.5574], ["O", 0.1309, 0.7092, 0.7535], ["Mg", 0.4829, 0.0951, 0.8147], ["O", 0.2382, 0.4225, 0.7211], ["O", 0.311, 0.5186, 0.9413], ["Mg", 0.2328, 0.326, 0.615], ["O", 0.0505, 0.9611, 0.9011], ["Mg", 0.3696, 0.6039, 0.4887], ["Mg", 0.224, 0.5991, 0.6272], ["O", 0.8569, 0.4191, 0.5896], ["Mg", 0.0218, 0.8062, 0.786], ["O", 0.5154, 0.5229, 0.4628], ["O", 0.9435, 0.9369, 0.7565], ["Mg", 0.2886, 0.3484, 0.487], ["N", 0.1002, 0.6326, 0.9688], ["O", 0.9005, 0.3169, 0.6761], ["O", 0.7481, 0.2449, 0.9045], ["O", 0.4858, 0.9311, 0.8328], ["Mg", 0.2567, 0.8134, 0.7768], ["Mg", 0.7255, 0.7748, 0.604], ["O", 0.517, 0.0277, 0.9123], ["Mg", 0.3664, 0.9539, 0.9275], ["Mg", 0.2153, 0.0668, 0.7844], ["Mg", 0.7905, 0.6479, 0.7738], ["Mg", 0.866, 0.0567, 0.7899], ["O", 0.376, 0.3739, 0.4329], ["O", 0.8632, 0.3782, 0.4325], ["O", 0.7346, 0.5046, 0.7455]]}, "structure_after_r2scan": {"lattice_angstrom": [[11.336, 0.0, 0.0], [0.0, 11.336, 0.0], [0.0, 0.0, 34.267]], "sites_fractional": [["Ga", 0.9762, 0.9817, 0.4132], ["Ga", 0.258, 0.2684, 0.4078], ["Ga", 0.9601, 0.4869, 0.4113], ["Ga", 0.2725, 0.7923, 0.421], ["Ga", 0.4845, 0.974, 0.4222], ["Ga", 0.7455, 0.2675, 0.4166], ["Ga", 0.4646, 0.4915, 0.4105], ["Ga", 0.766, 0.7649, 0.41], ["As", 0.1174, 0.3861, 0.3723], ["As", 0.3816, 0.1227, 0.3748], ["As", 0.1222, 0.8739, 0.3744], ["As", 0.3668, 0.6427, 0.3735], ["As", 0.6156, 0.3802, 0.3726], ["As", 0.867, 0.1301, 0.3756], ["As", 0.6168, 0.8757, 0.3737], ["As", 0.8694, 0.6279, 0.3686], ["Ga", 0.9975, 0.2493, 0.3322], ["Ga", 0.2501, 0.0003, 0.3327], ["Ga", 0.0039, 0.7515, 0.3304], ["Ga", 0.2499, 0.5064, 0.3315], ["Ga", 0.4986, 0.2482, 0.3311], ["Ga", 0.7474, 0.0018, 0.3326], ["Ga", 0.5005, 0.7487, 0.3306], ["Ga", 0.7441, 0.4982, 0.3301], ["As", 0.125, 0.125, 0.2895], ["As", 0.375, 0.375, 0.2895], ["As", 0.125, 0.625, 0.2895], ["As", 0.375, 0.875, 0.2895], ["As", 0.625, 0.125, 0.2895], ["As", 0.875, 0.375, 0.2895], ["As", 0.625, 0.625, 0.2895], ["As", 0.875, 0.875, 0.2895], ["Ga", 0.0, 0.0, 0.2481], ["Ga", 0.25, 0.25, 0.2481], ["Ga", 0.0, 0.5, 0.2481], ["Ga", 0.25, 0.75, 0.2481], ["Ga", 0.5, 0.0, 0.2481], ["Ga", 0.75, 0.25, 0.2481], ["Ga", 0.5, 0.5, 0.2481], ["Ga", 0.75, 0.75, 0.2481], ["As", 0.125, 0.375, 0.2068], ["As", 0.375, 0.125, 0.2068], ["As", 0.125, 0.875, 0.2068], ["As", 0.375, 0.625, 0.2068], ["As", 0.625, 0.375, 0.2068], ["As", 0.875, 0.125, 0.2068], ["As", 0.625, 0.875, 0.2068], ["As", 0.875, 0.625, 0.2068], ["Ga", 0.0, 0.25, 0.1654], ["Ga", 0.25, 0.0, 0.1654], ["Ga", 0.0, 0.75, 0.1654], ["Ga", 0.25, 0.5, 0.1654], ["Ga", 0.5, 0.25, 0.1654], ["Ga", 0.75, 0.0, 0.1654], ["Ga", 0.5, 0.75, 0.1654], ["Ga", 0.75, 0.5, 0.1654], ["As", 0.125, 0.125, 0.1241], ["As", 0.375, 0.375, 0.1241], ["As", 0.125, 0.625, 0.1241], ["As", 0.375, 0.875, 0.1241], ["As", 0.625, 0.125, 0.1241], ["As", 0.875, 0.375, 0.1241], ["As", 0.625, 0.625, 0.1241], ["As", 0.875, 0.875, 0.1241], ["Ga", 0.0102, 0.9917, 0.0842], ["Ga", 0.2538, 0.2487, 0.081], ["Ga", 0.0009, 0.4947, 0.081], ["Ga", 0.2561, 0.7453, 0.0834], ["Ga", 0.5076, 0.9995, 0.0812], ["Ga", 0.7445, 0.2521, 0.082], ["Ga", 0.4982, 0.4988, 0.0805], ["Ga", 0.7577, 0.7425, 0.0839], ["As", 0.1288, 0.3717, 0.0361], ["As", 0.3915, 0.1342, 0.0392], ["As", 0.1444, 0.8749, 0.0417], ["As", 0.3668, 0.6203, 0.038], ["As", 0.6274, 0.3826, 0.037], ["As", 0.8662, 0.1026, 0.0465], ["As", 0.6355, 0.8632, 0.0407], ["As", 0.874, 0.6197, 0.0409], ["Ga", 0.994, 0.2232, 0.0091], ["Ga", 0.296, 0.9797, 0.0024], ["Ga", 0.026, 0.7334, 0.0056], ["Ga", 0.2196, 0.5302, 0.9907], ["Ga", 0.5158, 0.2546, 0.992], ["Ga", 0.8081, 0.9376, 0.0017], ["Ga", 0.5086, 0.7357, 0.999], ["Ga", 0.7207, 0.5342, 0.9941], ["Mg", 0.087, 0.9574, 0.7253], ["O", 0.1406, 0.6444, 0.8747], ["O", 0.8172, 0.4769, 0.9544], ["O", 0.052, 0.0175, 0.4597], ["O", 0.4273, 0.6299, 0.8465], ["Mg", 0.9944, 0.2257, 0.6357], ["O", 0.8478, 0.6599, 0.5851], ["Mg", 0.0913, 0.931, 0.6392], ["O", 0.4151, 0.7363, 0.7678], ["Mg", 0.8348, 0.3568, 0.7311], ["Mg", 0.1034, 0.1011, 0.9316], ["Mg", 0.5327, 0.9618, 0.5806], ["O", 0.2527, 0.6812, 0.458], ["Mg", 0.0896, 0.0904, 0.5644], ["O", 0.8247, 0.8998, 0.6026], ["O", 0.0374, 0.8397, 0.6846], ["Mg", 0.5138, 0.3586, 0.845], ["N", 0.552, 0.8087, 0.611], ["O", 0.9067, 0.685, 0.8134], ["Mg", 0.7669, 0.4096, 0.9026], ["N", 0.346, 0.9205, 0.447], ["O", 0.9801, 0.4588, 0.7352], ["Mg", 0.9429, 0.5429, 0.6157], ["Mg", 0.287, 0.346, 0.8059], ["Mg", 0.0802, 0.4133, 0.6907], ["Mg", 0.9988, 0.2325, 0.7819], ["Mg", 0.4946, 0.4331, 0.6081], ["Mg", 0.597, 0.9213, 0.6596], ["Mg", 0.3499, 0.4905, 0.6894], ["Mg", 0.4794, 0.688, 0.5712], ["N", 0.8374, 0.1842, 0.7531], ["Mg", 0.4966, 0.4924, 0.9331], ["O", 0.3377, 0.4444, 0.633], ["O", 0.338, 0.1732, 0.7905], ["O", 0.5354, 0.0474, 0.7579], ["Mg", 0.0325, 0.0146, 0.8498], ["O", 0.3013, 0.8074, 0.9032], ["Mg", 0.1186, 0.6052, 0.4795], ["O", 0.7974, 0.5325, 0.6601], ["Mg", 0.7703, 0.1548, 0.8541], ["Mg", 0.1763, 0.6302, 0.5521], ["N", 0.9628, 0.1876, 0.9592], ["Mg", 0.0434, 0.3017, 0.8555], ["O", 0.0611, 0.574, 0.6657], ["O", 0.1906, 0.222, 0.4543], ["Mg", 0.2566, 0.8811, 0.5764], ["Mg", 0.9998, 0.3367, 0.931], ["O", 0.9254, 0.8428, 0.9821], ["Mg", 0.9412, 0.7984, 0.5691], ["O", 0.3322, 0.1874, 0.5965], ["Mg", 0.7471, 0.5249, 0.5663], ["Mg", 0.621, 0.6175, 0.4906], ["O", 0.54, 0.0707, 0.6322], ["Mg", 0.5954, 0.6216, 0.854], ["O", 0.6396, 0.0728, 0.5509], ["Mg", 0.0439, 0.181, 0.4899], ["Mg", 0.584, 0.1252, 0.4989], ["Mg", 0.774, 0.3698, 0.6403], ["N", 0.5982, 0.6256, 0.9673], ["O", 0.9947, 0.0643, 0.6598], ["O", 0.7421, 0.9817, 0.6875], ["O", 0.0999, 0.1355, 0.7411], ["N", 0.8632, 0.7134, 0.8998], ["Mg", 0.9118, 0.8733, 0.9252], ["O", 0.7597, 0.9668, 0.8402], ["Mg", 0.4311, 0.7082, 0.7132], ["Mg", 0.1386, 0.7046, 0.6975], ["Mg", 0.6859, 0.1152, 0.7309], ["O", 0.4803, 0.4007, 0.7889], ["Mg", 0.9471, 0.1542, 0.7076], ["O", 0.9763, 0.3291, 0.513], ["Mg", 0.5687, 0.1907, 0.9102], ["Mg", 0.5454, 0.8259, 0.7907], ["N", 0.2266, 0.4896, 0.5132], ["O", 0.8423, 0.864, 0.5203], ["O", 0.6036, 0.7736, 0.885], ["O", 0.6237, 0.1519, 0.9716], ["O", 0.1399, 0.2675, 0.9059], ["O", 0.6057, 0.3162, 0.6282], ["Mg", 0.3814, 0.7967, 0.6415], ["Mg", 0.9726, 0.6092, 0.8606], ["O", 0.9464, 0.4425, 0.8879], ["O", 0.5869, 0.2643, 0.7174], ["O", 0.8557, 0.8885, 0.4326], ["O", 0.9678, 0.5646, 0.4592], ["O", 0.0816, 0.9171, 0.5792], ["Mg", 0.6476, 0.1741, 0.5982], ["Mg", 0.9044, 0.2578, 0.5612], ["Mg", 0.6093, 0.9452, 0.8707], ["O", 0.66, 0.2374, 0.4616], ["O", 0.433, 0.8855, 0.9793], ["O", 0.5756, 0.5446, 0.5764], ["Mg", 0.2748, 0.5458, 0.853], ["O", 0.1081, 0.3461, 0.8051], ["Mg", 0.0944, 0.4033, 0.5478], ["O", 0.3749, 0.1477, 0.6943], ["O", 0.5752, 0.1902, 0.8492], ["O", 0.1384, 0.2762, 0.6625], ["O", 0.2479, 0.04, 0.9556], ["O", 0.3921, 0.9556, 0.5466], ["Mg", 0.226, 0.0497, 0.4653], ["Mg", 0.4049, 0.9829, 0.7224], ["O", 0.2529, 0.9378, 0.7421], ["Mg", 0.9154, 0.5844, 0.6998], ["O", 0.4687, 0.8585, 0.6901], ["O", 0.4812, 0.7091, 0.513], ["Mg", 0.7895, 0.1487, 0.9507], ["Mg", 0.8725, 0.4323, 0.485], ["Mg", 0.6836, 0.5868, 0.6988], ["Mg", 0.4405, 0.8718, 0.4975], ["O", 0.6106, 0.4717, 0.8835], ["Mg", 0.3473, 0.1306, 0.5433], ["O", 0.9442, 0.0906, 0.5317], ["Mg", 0.8373, 0.0248, 0.6405], ["O", 0.1925, 0.1004, 0.5199], ["O", 0.7673, 0.5436, 0.5106], ["Mg", 0.7886, 0.7839, 0.8454], ["Mg", 0.3562, 0.077, 0.6383], ["Mg", 0.2204, 0.2287, 0.7097], ["O", 0.4638, 0.3133, 0.9423], ["O", 0.8205, 0.1562, 0.6025], ["Mg", 0.2209, 0.6635, 0.9253], ["Mg", 0.5786, 0.419, 0.7437], ["O", 0.8011, 0.7045, 0.7205], ["O", 0.4345, 0.2296, 0.5037], ["Mg", 0.9976, 0.9314, 0.5061], ["Mg", 0.1263, 0.4975, 0.7665], ["Mg", 0.8731, 0.6827, 0.4962], ["O", 0.7593, 0.9669, 0.9494], ["O", 0.6624, 0.7064, 0.8079], ["N", 0.9451, 0.157, 0.8341], ["O", 0.2955, 0.7086, 0.5876], ["Mg", 0.4534, 0.2072, 0.7487], ["Mg", 0.4306, 0.7872, 0.867], ["Mg", 0.7344, 0.8924, 0.476], ["O", 0.2698, 0.9315, 0.6322], ["Mg", 0.5244, 0.2188, 0.6673], ["O", 0.1017, 0.525, 0.5892], ["Mg", 0.9393, 0.5912, 0.937], ["O", 0.3001, 0.6652, 0.6756], ["O", 0.5092, 0.5495, 0.7088], ["O", 0.7209, 0.7249, 0.4604], ["N", 0.1411, 0.9031, 0.8175], ["O", 0.3466, 0.3818, 0.8623], ["Mg", 0.5837, 0.9866, 0.963], ["Mg", 0.1556, 0.8268, 0.8715], ["Mg", 0.4174, 0.5742, 0.7909], ["O", 0.0747, 0.2547, 0.5846], ["Mg", 0.7007, 0.7106, 0.9257], ["O", 0.5775, 0.9724, 0.4706], ["Mg", 0.2972, 0.3409, 0.9145], ["O", 0.0449, 0.7223, 0.5211], ["Mg", 0.5191, 0.3343, 0.4669], ["Mg", 0.8628, 0.8602, 0.7096], ["O", 0.2614, 0.5232, 0.7984], ["Mg", 0.8081, 0.0131, 0.5581], ["O", 0.124, 0.6945, 0.7539], ["Mg", 0.479, 0.084, 0.8148], ["O", 0.236, 0.4041, 0.7219], ["O", 0.3086, 0.5117, 0.9417], ["Mg", 0.2285, 0.3084, 0.616], ["O", 0.0499, 0.9526, 0.9018], ["Mg", 0.3674, 0.5916, 0.4893], ["Mg", 0.2198, 0.5818, 0.628], ["O", 0.8509, 0.4036, 0.5896], ["Mg", 0.0163, 0.7915, 0.7871], ["O", 0.5124, 0.5111, 0.4632], ["O", 0.9379, 0.921, 0.7569], ["Mg", 0.2847, 0.3348, 0.487], ["N", 0.0979, 0.6285, 0.969], ["O", 0.8918, 0.2972, 0.6765], ["O", 0.7444, 0.2366, 0.9043], ["O", 0.4795, 0.9198, 0.8326], ["Mg", 0.2509, 0.7975, 0.7773], ["Mg", 0.723, 0.7606, 0.6048], ["O", 0.5143, 0.0199, 0.9121], ["Mg", 0.3636, 0.9474, 0.9276], ["Mg", 0.211, 0.0515, 0.7844], ["Mg", 0.7849, 0.6335, 0.7744], ["Mg", 0.8611, 0.0409, 0.7907], ["O", 0.3724, 0.3656, 0.4323], ["O", 0.8617, 0.3711, 0.4317], ["O", 0.7304, 0.4888, 0.7458]]}, "definitions": "The barrier for holes is the channel's valence edge less the insulator's, and that for electrons is the insulator's conduction edge less the channel's. By our own rule, the glass's valence edge passes over one filled level for every 20 anions, which in oxides usually puts it 0.2 to 0.7 eV under the highest, and with nitrogen can put it further. Its conduction edge passes over up to as many empty levels that are spread over fewer than ten atoms.", "run_times": ["r²SCAN and HSE06 on the channel's crystal in our DFT code (8 atoms): 46 s on 16 vCPUs (Intel Xeon).", "melt, quench and vibrations of the glass with PET-MAD, 6 runs (133 atoms): 2,557 to 3,021 s each on 4 vCPUs (AMD EPYC).", "r²SCAN relaxation of the glass in our DFT code, 6 runs (133 atoms): 213 to 528 s each on 16 vCPUs (AMD EPYC).", "levels of the glass in our DFT code, once with HSE06 and twice with dielectric-dependent PBE0, 6 runs (133 atoms): 305 to 602 s each on 16 vCPUs (AMD EPYC).", "melt and quench of the insulator on the channel with PET-MAD, 10 runs (271 atoms): 662 to 1,746 s each on 16 vCPUs (AMD EPYC, Intel Xeon).", "r²SCAN relaxation of the stack in our DFT code, 10 runs (271 atoms): 202 to 1,113 s each on 16 vCPUs (AMD EPYC, Intel Xeon)."]}